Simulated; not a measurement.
{"step": "CH3CHC(O)CHCHCHCH* → CH2CHC(O)CHCHCHCH* + H*", "face": "Ni(111)", "about": "Part of a network of reactions for the thermal atomic layer deposition of Ni on itself. The slab was cut from the crystal at rev-vdW-DF2's lattice (a = 3.497 Å), and is 6.1 Å thick, with its lowest 50% of atoms held. It's a magnet in rev-vdW-DF2, with up to 0.7 μB on an atom, and the learned potentials that proposed its structures take no spin. In rev-vdW-DF2's tests of this slab with Cl, CO and an adatom, a finer k-mesh than the energies' moved an energy of adsorption by up to 0.01 eV (0.8%), a wider cell (where the site was the same) by 0.007 eV (0.4%), and more held layers by 0.01 eV (0.6%), where the percentages are of those energies' mean size. r²SCAN+rVV10 makes the clean slab a stronger magnet than rev-vdW-DF2 does (0.81 μB an atom against 0.65), and can stand apart on it: counted from CH₄ and H₂, it puts a C atom 0.48 eV higher, against at most 0.13 on the pure metals without spin.", "method": "Plane-wave PAW DFT in our DFT code. rev-vdW-DF2 made the structures and vibrations, from starts that learned potentials proposed, and r²SCAN+rVV10, optB88-vdW and RPBE are single points on those structures. optB88-vdW is close kin to rev-vdW-DF2, so their agreement shows little, and RPBE has no dispersion, so it binds large fragments too weakly. A star marks what is adsorbed. Each fragment is alone in its cell on a clean face, where a film that grows is crowded and rough. Energies are electronic, with no zero-point energy unless they say so. The slab is Ni64, with its lowest 32 atoms held, in a cell of 0.85 nm² by 22.5 Å, with a dipole correction. Its k-mesh is 2×2 shifted for structures and 3×3 shifted for energies, which are extrapolated from a Gaussian smearing of 0.2 eV. Each energy had a search for lower electronic states. rev-vdW-DF2's also tested for a magnet, and the other methods have spin only where it found one. Wavenumbers are with the slab held still, so by the reduced mass the stretch of a bond to one of its atoms is too low, by up to about half where that atom is much the lighter. Reactants and products are each at their lowest found, and apart, from runs that aren't among those timed here. Atoms count as bonded within 1.22 times the sum of their covalent radii plus 0.1 Å, and hollows of different stacking aren't told apart.", "search": "The learned potential PET-MAD began 18 scans and 40 guesses with the bonds half made, and refined the lowest, which it also tried at 24 other places. Another learned potential climbed from 32 copies of the lowest tops. DFT tried 3 of the lowest paths, and a lower one may exist. Moves between sites and conformers are taken to be faster than the step. One calculator jumped between all these structures, which is the likely cause of any warning on its trajectory's energy.", "known_errors": ["Against 15 barriers of small molecules on Ru, Rh, Ir and NiAl, derived from measurements (three are those of functionals that match molecular beams, one of them RPBE), the mean absolute error was 0.41 eV (46% of the mean size) in rev-vdW-DF2, 0.50 (55%) in r²SCAN+rVV10, 0.35 (39%) in optB88-vdW and 0.16 (18%) in RPBE. On average rev-vdW-DF2 put the 7 from the gas 0.56 eV (77%) too low, the 5 splittings on the surface 0.29 eV (31%) too low and the 3 recombinations 0.28 eV (22%) too high. In rev-vdW-DF2, 29 differences between them of over 0.2 eV (0.87 on average) were 58% off, and 86% had the right sign. So rev-vdW-DF2 missed our pass mark (0.2 eV and 25%, with differences under 50% off and 85% right in sign). RPBE met it. Trends between faces are barely tested. No measured case had a halogen, a precursor or a large ligand, or was on Mo or a silicide.", "A random 162 steps were searched again on PET-MAD alone, about three times as hard and from another seed. In rev-vdW-DF2 its top was over 0.1 eV lower (about 14% of a typical barrier) in 24, and that much higher in 11. Only 10 of the lower ones were converged saddles that lead to the products, and those were at most 0.5 eV lower.", "As a test of the program alone, VASP made r²SCAN+rVV10 single points on the same structures for 1099 steps of smaller fragments without spin. Its barriers differed from our DFT code's by a mean 0.004 eV (0.6% of their mean size), and by at most 0.03."], "outcome": "The top is a saddle that was converged on DFT's forces, with a negative curvature along its mode. DFT relaxations from its two sides gave the structures before and after it. Those could stop at 0.05 eV/Å, so either may be a shelf and no true minimum.", "top_above_the_reactants_eV": {"rev-vdW-DF2": 0.53, "r²SCAN+rVV10": 0.55, "optB88-vdW": 0.64, "RPBE": 0.76, "range": "0.23 eV, 37% of their mean size (0.11 eV without RPBE)"}, "reaction_energy_eV": {"rev-vdW-DF2": -0.26, "r²SCAN+rVV10": -0.25, "optB88-vdW": -0.17, "RPBE": 0.02, "range": "0.28 eV, 160% of their mean size (0.09 eV without RPBE)", "signs": "too near zero to tell"}, "rates": {"about": "By transition-state theory, at kT/h over the highest in free energy of the top and the two sides, with no tunnelling, diffusion or count of equivalent paths. Where two fragments meet, a constant is per site, and is to be multiplied by both coverages. The adsorbate's atoms vibrate harmonically on a rigid slab, with imaginary modes and those under 50 cm⁻¹ raised to that, which understates the entropy of what is loosely bound.", "°C": [200, 300, 400], "forward": {"rev-vdW-DF2_zero_point_change_to_the_top_eV": -0.16, "rev-vdW-DF2_prefactor_over_the_top_at_300_°C_per_s": "2.9e+12", "log10_rate_constant_per_s": {"rev-vdW-DF2": [8.5, 9.3, 9.8], "r²SCAN+rVV10": [8.3, 9.0, 9.6], "optB88-vdW": [7.3, 8.3, 8.9], "RPBE": [6.1, 7.2, 8.1], "range": [2.4, 2.1, 1.7], "range_without_RPBE": [1.2, 1.0, 0.9]}}, "backward": {"rev-vdW-DF2_zero_point_change_to_the_top_eV": -0.03, "rev-vdW-DF2_prefactor_over_the_top_at_300_°C_per_s": "9.8e+12", "log10_rate_constant_per_s": {"rev-vdW-DF2": [4.9, 6.4, 7.4], "r²SCAN+rVV10": [4.7, 6.2, 7.3], "optB88-vdW": [4.6, 6.1, 7.2], "RPBE": [5.4, 6.7, 7.7], "range": [0.8, 0.6, 0.5], "range_without_RPBE": [0.3, 0.3, 0.2]}}}, "in_rev-vdW-DF2": {"apart": {"CH3CHC(O)CHCHCHCH*": "C to 3 Ni; C to 1 Ni (×5); O to 1 Ni", "CH2CHC(O)CHCHCHCH*": "C to 3 Ni; C to 1 Ni (×6); O to 1 Ni", "H*": "H to 3 Ni"}, "along_the_path": {"before": {"eV_against_the_top_on_the_structures_mesh": -0.51, "parting_C13–H16_Å": 1.1, "bonded": "C to 3 Ni; C to 1 Ni (×5); O to 1 Ni"}, "top": {"eV_against_the_top_on_the_structures_mesh": 0.0, "parting_C13–H16_Å": 1.48, "bonded": "C to 3 Ni; C to 1 Ni (×6); O to 1 Ni; H to 1 Ni"}, "after": {"eV_against_the_top_on_the_structures_mesh": -0.37, "parting_C13–H16_Å": 2.28, "bonded": "C to 3 Ni; C to 1 Ni (×6); O to 1 Ni; H to 3 Ni"}}, "at_the_top": {"bonds_to_the_slab_Å": {"C1–Ni(s)": [1.9, 2.03, 2.07], "C3–Ni(s)": [2.07], "C5–Ni(s)": [2.1], "C7–Ni(s)": [2.02], "C9–Ni(s)": [2.07], "O10–Ni(s)": [1.96], "C11–Ni(s)": [2.08], "C13–Ni(s)": [2.17], "H16–Ni(s)": [1.59]}, "own_bonds_Å": {"C1–C3": 1.43, "C3–C5": 1.45, "C5–C7": 1.43, "C7–C9": 1.47, "C9–O10": 1.32, "C9–C11": 1.45, "C11–C13": 1.46}, "bader_charge_e": -1.1, "bader_charges_e": {"C1": -0.38, "C3": -0.08, "C5": -0.1, "C7": -0.12, "C9": 0.61, "O10": -1.07, "C11": -0.12, "C13": -0.11}, "work_function_eV": {"clean": 5.33, "with_it": 4.29}, "d_band_centre_of_the_bonded_atoms_when_clean_eV": -1.46, "moment_of_the_cell_μB": {"clean": 41.45, "with_it": 39.21}, "largest_move_of_a_slab_atom_Å": 0.19, "wavenumbers_cm-1": "895i 88 127 138 228 270 286 300 314 319 331 371 401 448 465 475 582 618 659 690 796 808 825 839 876 890 948 1031 1078 1085 1089 1144 1158 1210 1242 1295 1350 1371 1395 1409 1586 2673 2974 2985 2997 3002 3005 3064", "structure_Å": "C1 0.00 0.00 1.43; H2 -0.05 -1.01 1.94; C3 0.88 0.92 2.07; H4 1.62 0.55 2.80; C5 0.78 2.37 1.99; H6 1.66 2.93 2.33; C7 -0.45 3.10 1.94; H8 -1.39 2.61 2.22; C9 -0.42 4.57 1.95; O10 0.74 5.20 1.93; C11 -1.67 5.31 2.00; H12 -2.57 4.75 2.29; C13 -1.69 6.76 2.25; H14 -2.60 7.12 2.73; H15 -0.78 7.13 2.74; H16 -1.36 7.76 1.21; Ni(s) 0.11 -1.54 0.05; Ni(s) -1.17 0.58 0.05; Ni(s) 1.40 0.61 0.10; Ni(s) 0.12 2.74 0.04; Ni(s) -1.18 4.85 0.04; Ni(s) 1.38 4.95 0.10; Ni(s) -2.29 7.00 0.17"}}, "run_times": ["a search for a fragment's poses with the learned potential PET-MAD (80 atoms): 814 s on 16 vCPUs (AMD EPYC).", "a search for a step's saddles with the learned potential PET-MAD (80 atoms): 1,567 s on 16 vCPUs (AMD EPYC).", "rev-vdW-DF2 search for a saddle and its ends in our DFT code, with the learned potential PET-MAD choosing the steps, 2 runs (80 atoms): 745 to 1,157 s each on 16 vCPUs (AMD EPYC).", "rev-vdW-DF2 relaxation of a slab in our DFT code (64 atoms): 78 s on 16 vCPUs (AMD EPYC).", "rev-vdW-DF2 single point on a slab in our DFT code, with a search for lower electronic states, 3 runs (64 to 80 atoms): 114 to 168 s each on 16 vCPUs (AMD EPYC, Intel Xeon).", "r²SCAN+rVV10 single point on a slab in our DFT code, with a search for lower electronic states, 2 runs (64 to 80 atoms): 420 to 550 s each on 16 vCPUs (AMD EPYC, Intel Xeon).", "optB88-vdW single point on a slab in our DFT code, with a search for lower electronic states, 2 runs (64 to 80 atoms): 158 to 226 s each on 16 vCPUs (AMD EPYC, Intel Xeon).", "RPBE single point on a slab in our DFT code, with a search for lower electronic states, 2 runs (64 to 80 atoms): 161 to 316 s each on 16 vCPUs (AMD EPYC, Intel Xeon).", "searches for saddles and their ends with a learned potential, and not DFT (80 atoms): 25 s on one shared H100.", "rev-vdW-DF2 force constants of an adsorbate by finite differences in our DFT code, 3 runs (80 atoms): 535 to 1,511 s each on 16 vCPUs (AMD EPYC, Intel Xeon)."]}